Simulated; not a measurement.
{"formula": "BAs", "space_group": "F-43m", "property": "relaxed structure and ground state", "method": {"name": "optB86b-vdW", "program": "VASP 6.6.1", "in_general": "The crystal is relaxed with density functional theory in VASP, a plane-wave PAW code, using optB86b-vdW, a nonlocal van der Waals functional, with spin. DFT starts from a learned potential's guess (PET-MAD or PET-OMat) where that lies near the starting structure, and from the starting structure too where the guess goes far. A few collinear magnetic orders are tried wherever a moment survives, and the relaxation keeps the starting symmetry unless such an order lowers it. All this is at 0 K, for perfectly ordered crystals, without zero-point energy, spin–orbit coupling or a Hubbard U. VASP gives the energies, forces and stresses, and our own optimiser moves the atoms and the cell, with the stress corrected for the finite cutoff."}, "structure": {"cell": {"a": 4.794}, "sites": [["B", "4a", 0, 0, 0], ["As", "4c", 0.25, 0.25, 0.25]], "relaxed_in": "optB86b-vdW", "starting_structure": "a measured one from the Crystallography Open Database", "before_relaxation": {"space_group": "F-43m", "cell": {"a": 4.777}, "sites": [["B", "4a", 0, 0, 0], ["As", "4c", 0.25, 0.25, 0.25]]}}, "values": {"volume_Å3_per_atom": 13.77, "density_g_per_cm3": 5.17, "formation_energy_eV_per_atom": -0.052, "band_gap_eV": 1.22, "least_direct_gap_eV": 3.27, "magnetic_order": "none"}, "measured": ["Measured at an unlisted temperature: a = 4.777 Å (Wyckoff, Crystal Structures, volume 1, 1963; COD 9008833). The relaxed volume is 1.1% larger."], "notes_on_the_results": {"notes": ["Relaxed BAs: space group F-43m, 2 atoms in the primitive cell, 13.77 Å³ per atom, 5.17 g/cm³", "Neighbours: B has 4 As at 2.08 Å. As has 4 B at 2.08 Å.", "Formation energy: −0.052 eV per atom, from α-rhombohedral B (space group R-3m) and grey As (space group R-3m).", "Magnetism: no moments survive from a start with parallel spins.", "Band gap (optB86b-vdW): 1.22 eV, indirect, from Γ to a point near k = (0.78, 0, 0). The least direct gap is 3.27 eV, at Γ. Here k is in the reciprocal axes of the conventional cell."]}, "run_times": {"this_calculation": ["VASP, optB86b-vdW single point, 2 runs (2 atoms): 9 s (6×6×6 k-mesh, spin-polarised, light settings) and 9 s (9×9×9 k-mesh) on 16 vCPUs (AMD EPYC).", "The learned potential PET-OMat, finite-difference Hessian to precondition DFT's relaxation (2 atoms): 9 s on 4 vCPUs (AMD EPYC).", "VASP, optB86b-vdW relaxation (2 atoms, 6×6×6 k-mesh, 3 steps): 23 s on 16 vCPUs (AMD EPYC).", "VASP, optB86b-vdW single point with band energies (2 atoms, 7×7×7 k-mesh, bands at 81 k-points): 15 s on 16 vCPUs (AMD EPYC).", "Together these used 16 vCPU-minutes."]}}